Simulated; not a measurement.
{"formula": "YNiP", "space_group": "P6_3/mmc", "property": "plasma frequency and Fermi velocity", "method": {"name": "r²SCAN", "program": "The DFT code and BoltzTraP2 26.3.1", "known_error": "In our tests on 28 metals, its plasma frequencies missed the measured ones by 13% in the median and were mostly too high, most of all in the magnets Fe and FeSn, at 1.7 and 2.6 times the measured."}, "notes": ["BoltzTraP2 interpolated the bands from 1456 irreducible k-points. The sums over the Fermi surface are at 300 K, without spin–orbit coupling. The plasma frequency is Drude's, unscreened. All electrons are taken to have one mean free path λ, which isn't calculated. Correlations that make electrons heavier are left out."], "caution": "Some of these results are doubtful; see the notes after them.", "structure": {"cell": {"a": 3.871, "c": 15.584}, "sites": [["Y", "2a", 0, 0, 0], ["Y", "2b", 0, 0, 0.25], ["Ni", "4f", "1/3", "2/3", 0.1281], ["P", "4f", "1/3", "2/3", 0.6231]], "relaxed_in": "r²SCAN", "starting_structure": "a calculated one from the Materials Project"}, "values": {"plasma_frequency_eV": 3.66, "rms_fermi_velocity_1e5_m_per_s": 4.21, "resistivity_times_mean_free_path_1e-16_ohm_m2": 16.2, "lowest_plasma_frequency_eV": 3.12, "highest_plasma_frequency_eV": 3.9, "resistivity_times_mean_free_path_along_best_axis_1e-16_ohm_m2": 15.0, "resistivity_times_mean_free_path_along_worst_axis_1e-16_ohm_m2": 19.3}, "ground_state": {"method": "r²SCAN", "program": "dft", "energy_above_hull_meV_per_atom": 0, "magnetic_order": "none"}, "notes_on_the_results": {"notes": ["The plasma frequency is 3.90 eV in the ab plane and 3.12 along c, with a root mean square of 3.66.", "The resistivity times λ is 15.0 × 10⁻¹⁶ Ω m² in the ab plane and 19.3 along c, with a harmonic mean of 16.2.", "These figures aren't quite converged: between the two densest k-meshes that were used, the lowest, the middle and the highest plasma frequency differ by 0.32, 0.03 and 0.03 eV, and their root mean square by 3%."]}, "run_times": {"this_property": ["r²SCAN single point with band energies (12 atoms, 300 k-points, bands at 38 k-points): 8 s on 4 vCPUs (AMD EPYC).", "r²SCAN single point with band energies, 9 runs (12 atoms, 300 k-points): from 10 s (bands at 99 k-points) to 45 s (bands at 728 k-points) on 16 vCPUs, summing to 3.4 min.", "BoltzTraP2, band interpolation and Boltzmann transport, 5 runs (12 atoms, 11 bands): from 6 s (99 irreducible k-points) to 29 s (1,456 irreducible k-points) on 4 vCPUs (AMD EPYC), summing to 58 s.", "Together these used 59 vCPU-minutes."]}}